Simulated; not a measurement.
{"formula": "KCdGeP2", "space_group": "P-1", "property": "orbital make-up of the electronic states", "method": {"name": "r²SCAN+rVV10, with Löwdin's projections of the states", "program": "our DFT code", "known_error": "In our tests on 61 crystals, our DFT code and VASP agreed within 0.05 eV on a centre and 1 point on a share nine times in ten, but another choice of orbitals often changes a share by 10 to 60% of itself, and typically moves a centre by 0.1 eV, or by 0.3 for an early metal's d and 0.7 for a metal's p."}, "notes": ["Our DFT code projects the states on free atoms' orbitals, made orthogonal by Löwdin's method, and our own script averages over energy, so counts and shares are approximate.", "A shell's centre is the mean energy of the middle 80% of its filled states, over all its element's atoms, and its marks are the means around their 10% and 90% points. Its count includes its share of the bonds, so a formally empty shell has one too.", "In our tests against measurement (in arXiv:1505.05245 and arXiv:2007.11150), r²SCAN put the d states of Zn and Cd 1.6 to 3.2 eV too high.", "Energies are from the valence-band top, and states are counted down to −17 eV. A shell may have gaps between its marks, so its centre is a mean and needn't be a level. Weight in a distant band can pull a mark far out, and the centre too.", "The shares of the highest filled and the lowest empty state are means over any states that are degenerate with them. Those within 0.3 eV can differ, since a flatter band nearby can outweigh that state.", "The remaining notes are on the crystal's structure and ground state.", "The gap in r²SCAN+rVV10 is typically 20 to 30% too narrow, by our tests."], "caution": "Some of these results are doubtful; see the notes after them.", "values": {"filled_shells": {"K 3p": {"electrons_per_atom": 6.0, "centre_eV": -14.2, "lower_mark_eV": -14.3, "upper_mark_eV": -14.1}, "Cd 4d": {"electrons_per_atom": 10.0, "centre_eV": -8.59, "lower_mark_eV": -9.2, "upper_mark_eV": -8.1}, "Ge 4s": {"electrons_per_atom": 1.3, "centre_eV": -9.16, "lower_mark_eV": -12.7, "upper_mark_eV": -4.6}, "Ge 4p": {"electrons_per_atom": 2.5, "centre_eV": null, "lower_mark_eV": null, "upper_mark_eV": -1.3}, "P 3p": {"electrons_per_atom": 4.1, "centre_eV": -2.21, "lower_mark_eV": -5.8, "upper_mark_eV": -0.6}}, "shares_within_0.3_eV_of_the_valence_band_top_percent": {"P 3p": 83, "Ge 4p": 7, "Cd 4d": 2, "Ge 4s": 2, "the rest": 6}, "shares_within_0.3_eV_of_the_conduction_band_bottom_percent": {"P 3p": 27, "Ge 4p": 13, "Ge 4s": 6, "Cd 4d": 1, "the rest": 53}, "shares_of_the_highest_filled_state_percent": {"P 3p": 87, "Ge 4p": 3, "Cd 4d": 2, "Ge 4s": 2, "the rest": 5}, "shares_of_the_lowest_empty_state_percent": {"P 3p": 19, "Ge 4p": 10, "Ge 4s": 4, "Cd 4d": 1, "the rest": 67}}, "structure": {"cell": {"a": 7.841, "b": 8.247, "c": 8.462, "alpha": 70.23, "beta": 75.37, "gamma": 73.73}, "sites": [["K", "2i", 0.0426, 0.2372, 0.181], ["K", "2i", 0.0545, 0.196, 0.6963], ["Cd", "2i", 0.4678, 0.8215, 0.6665], ["Cd", "2i", 0.4924, 0.9006, 0.1896], ["Ge", "2i", 0.338, 0.55, 0.5272], ["Ge", "2i", 0.4542, 0.5878, 0.1005], ["P", "2i", 0.258, 0.4455, 0.3338], ["P", "2i", 0.258, 0.8607, 0.4642], ["P", "2i", 0.2789, 0.4041, 0.8183], ["P", "2i", 0.3008, 0.8696, 0.9633]], "relaxed_in": "r²SCAN+rVV10", "starting_structure": "a guess, made by putting other elements into another crystal's structure, and relaxing or resizing it with learned potentials"}, "ground_state": {"method": "r²SCAN+rVV10", "program": "our DFT code", "energy_above_hull_meV_per_atom": 0, "magnetic_order": "none"}, "notes_on_the_results": {"notes": ["Part of Ge 4p lies far down, among the s bands, which pull its lower mark down to −10.8 eV, and can pull its centre too, which comes out at −4.71 eV, so neither is given as a value.", "The highest energy at which K 3p holds most of the states is −14.05 eV, and the next band begins 1.00 eV above that.", "The rest of the states lies in shells that aren't named, such as most elements' outer s, or in no orbital, as between the atoms. At the conduction-band bottom it is so large that the named shells are a poor description. Most metals' empty p shells aren't projected on, so their neighbours' counts and shares take in part of that weight."]}, "run_times": {"this_property": ["Our DFT code, r²SCAN+rVV10 single point with density of states (20 atoms, 4×4×4 k-mesh, 448-point k-mesh for the density of states): 95 s on 16 vCPUs (Intel Xeon)."]}}